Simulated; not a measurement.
{"formula": "SrMg2F6", "space_group": "P-31m", "property": "band gap", "method": {"name": "HSE06, without phonons or spin–orbit coupling, but for the values that name the coupling", "program": "dft"}, "notes": ["HSE06's band edges were sought on its k-mesh, at points where the ground state's bands lie at or near their edges, and where its own levels pointed to a narrower gap. So a place that symmetry doesn't fix is usually taken from those bands, and is only rough.", "Coordinates of k are in the reciprocal axes of the conventional cell."], "values": {"band_gap_eV": 9.38, "gap_type": "indirect", "valence_top_at": "near k = (0.33, 0, 0)", "conduction_bottom_at": "Γ", "least_direct_gap_eV": 9.48, "least_direct_gap_at": "Γ", "band_gap_with_spin_orbit_eV": 9.38}, "structure": {"cell": {"a": 5.227, "c": 5.181}, "sites": [["Sr", "1a", 0, 0, 0], ["Mg", "2d", "1/3", "2/3", 0.5], ["F", "6k", 0.3681, 0, 0.2904]], "relaxed_in": "r²SCAN", "starting_structure": "a calculated one from the Alexandria database"}, "ground_state": {"method": "r²SCAN", "program": "dft", "energy_above_hull_meV_per_atom": 21, "band_gap_eV": 7.99, "magnetic_order": "none"}, "notes_on_the_results": {"notes": ["Spin–orbit coupling doesn't change the gap in r²SCAN on this structure, and so is taken not to change HSE06's."], "on_the_method": {"known_error": "In our tests on 19 halides to which it gave over 6 eV, HSE06 was 2 eV narrower than the measured gap on average."}}, "run_times": {"this_property": ["HSE06 single point with band energies (9 atoms, 4×4×4 k-mesh, bands at 1 k-point): 13 s on 16 vCPUs (AMD EPYC).", "r²SCAN+SOC single point with band energies (9 atoms, 81 k-points, with a search for the band edges over many further k-points): 7 s on 16 vCPUs (AMD EPYC).", "Together these used 5.3 vCPU-minutes.", "Of these, the runs added for a study of the band edges with spin–orbit coupling (methods run: r²SCAN+SOC) used 1.9 vCPU-minutes.", "A calculation may also rest on runs that weren't added for it."]}}